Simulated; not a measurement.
{"material": "amorphous Si₇₀Sr₃₀ oxide", "family": "silicate glasses and oxynitrides", "design": {"base": "Si", "second": "Sr", "second_percent": 30, "third": null, "third_percent": 0, "fourth": null, "fourth_percent": 0, "nitrogen": 0}, "nominal_atomic_percent": {"O": 62.96, "Si": 25.93, "Sr": 11.11}, "method": "One cell of this glass, which learned potentials quenched from the melt and DFT then relaxed. One cell's values scatter about the glass's. Springs kept the hot anions from pairing. So fast a quench leaves more disorder than a real glass has, and the composition may really crystallise or unmix. VASP then calculated the cells in r²SCAN+rVV10 at one k-point, without spin. A cell counts as relaxed if no force is over 0.15 eV/Å. A learned potential proposes how the ions follow a strain or a field, and directions in which it slides are pinned. That can leave one cell's modulus a fifth too high. The moduli are Voigt's averages, an upper bound. Neighbours are counted within 1.32 times the cation's usual distance to its three nearest anions, and their means are over the cations. The mean bond length averages each kind of bond's median. The formation energy is from the elements' crystals and molecules, whose runs had their own cutoff and k-meshes, with no correction. The electrons' responses are plain r²SCAN's. The spectrum is of independent electrons on a finer mesh, with the empty bands raised by HSE06's shift. Tauc's line is fitted where α is 30,000 to 200,000 per cm, and no gap is given where it ends well below the cells' lowest transitions. The index is at 633 nm, from ε∞ in a finite field, with that spectrum's dispersion.", "check_against_measurements": {"summary": "Against measurements on dense films and bulk glasses of oxides and oxynitrides, this method's mean error, and its root-mean-square error in a change, were: density 1% low and 5% (45 cases); Young's modulus 18% low and 21% (29 cases); index 1% high and 3% (34 cases); dielectric constant κ 3% low and 37% (76 cases); Tauc gap 13% low and 23% (31 cases, and 1 with no value). Over amorphous materials of all sorts, they were 1% high and 2% for 50 bond lengths, and 1% high and 13% for 53 coordination numbers. No formation energy or thermal conductivity was compared.", "properties": {"density": {"bar": "met", "least_change_taken_as_resolved": "12%"}, "Young's modulus": {"bar": "missed, with an error in a change of 21% (23% among films), against a bar of 11% and 64% for predicting no change", "least_change_taken_as_resolved": "26%"}, "refractive index": {"bar": "missed, with an error in a change of 4.1% among films, against a bar of 3.5% and 19% for predicting no change", "least_change_taken_as_resolved": "7%"}, "dielectric constant κ": {"bar": "missed, with an error in a change of 37% (45% among films), against a bar of 15% and 90% for predicting no change", "least_change_taken_as_resolved": "57%"}, "Tauc gap": {"bar": "missed, with an error in a change of 23%, against a bar of 9% and 39% for predicting no change", "least_change_taken_as_resolved": "26%"}, "mean bond length": {"bar": "missed, with an error in a change of 2.7% among films, against a bar of 2% and 22% for predicting no change", "least_change_taken_as_resolved": "4%"}, "mean coordination number": {"bar": "missed, with an error in a change of 13% (15% among films), against a bar of 10% and 69% for predicting no change", "least_change_taken_as_resolved": "17%"}}}, "atoms_in_the_cell": {"O": 64, "Si": 26, "Sr": 12}, "density_g_per_cm3": 3.05, "youngs_modulus_gpa": 58.643, "mean_coordination": 4.895, "mean_bond_length_angstrom": 2.065, "formation_energy_ev_per_atom": -3.129, "bulk_modulus_gpa": 45.728, "shear_modulus_gpa": 22.796, "failures": [], "structure_from_the_learned_potential": {"cubic_cell_side_angstrom": 11.583, "positions_angstrom": {"O": [[0.7, 1.265, 10.747], [1.13, 6.253, 3.948], [6.05, 1.351, 8.495], [9.107, 7.632, 0.121], [8.189, 3.447, 0.576], [4.538, 8.221, 7.143], [0.158, 9.366, 1.986], [2.916, 7.489, 2.507], [10.349, 4.693, 1.74], [2.176, 8.897, 8.753], [2.349, 2.336, 3.949], [1.017, 10.103, 6.812], [4.977, 10.854, 2.281], [8.256, 3.822, 3.125], [1.82, 11.449, 4.715], [10.748, 6.635, 6.219], [7.877, 1.554, 10.392], [6.698, 8.094, 1.311], [7.875, 5.814, 1.48], [7.13, 7.342, 5.241], [8.657, 5.676, 9.924], [6.389, 8.033, 10.302], [8.82, 8.114, 2.732], [5.294, 5.762, 6.397], [4.651, 9.383, 0.129], [0.498, 4.375, 6.585], [8.469, 2.203, 5.17], [10.111, 2.826, 10.534], [8.292, 11.301, 4.322], [3.562, 10.703, 7.278], [9.883, 8.007, 9.249], [1.321, 1.848, 6.386], [6.041, 10.38, 7.628], [7.503, 3.655, 8.782], [4.26, 0.426, 0.047], [6.38, 0.82, 5.929], [3.567, 7.024, 4.932], [0.913, 3.799, 10.885], [4.963, 10.003, 5.164], [2.544, 3.641, 8.096], [1.687, 8.745, 4.598], [7.435, 4.632, 5.492], [5.639, 2.906, 10.553], [11.119, 6.168, 10.639], [4.046, 6.493, 0.289], [1.944, 8.186, 0.191], [1.843, 11.473, 9.014], [7.152, 10.346, 11.558], [2.49, 10.473, 1.305], [11.358, 1.529, 4.237], [11.029, 10.14, 4.832], [7.544, 6.073, 7.613], [0.534, 10.256, 11.101], [1.585, 5.742, 0.809], [9.731, 4.598, 7.671], [9.307, 1.045, 0.932], [10.78, 11.297, 9.053], [8.278, 0.096, 7.723], [1.806, 5.813, 9.589], [10.022, 4.349, 5.008], [2.86, 6.209, 7.328], [0.201, 2.639, 8.564], [4.385, 5.279, 9.289], [6.441, 1.498, 3.446]], "Si": [[1.288, 1.459, 4.728], [0.056, 2.629, 10.181], [2.293, 7.33, 3.992], [7.407, 1.029, 4.614], [1.229, 9.545, 0.831], [10.603, 5.076, 6.364], [6.887, 6.057, 6.1], [8.793, 4.464, 1.739], [0.472, 11.4, 9.975], [1.158, 3.129, 7.358], [8.51, 3.761, 4.696], [1.002, 10.098, 5.157], [2.173, 10.258, 7.971], [4.095, 6.811, 6.419], [6.273, 9.01, 11.564], [0.923, 5.42, 10.944], [4.821, 9.787, 6.708], [2.997, 5.166, 8.597], [9.666, 6.91, 10.369], [2.722, 6.971, 0.989], [8.197, 7.429, 1.461], [8.364, 4.993, 8.462], [6.766, 2.418, 9.544], [6.743, 0.271, 7.421], [4.068, 10.699, 0.963], [8.972, 2.17, 11.467]], "Sr": [[6.714, 9.151, 3.744], [8.666, 10.154, 9.659], [6.057, 5.409, 11.071], [4.023, 7.866, 9.804], [4.281, 0.577, 4.17], [0.343, 7.56, 8.109], [3.692, 1.618, 9.769], [0.603, 4.09, 3.096], [10.747, 7.769, 3.963], [10.226, 0.422, 6.468], [6.507, 0.911, 1.074], [10.27, 11.297, 2.717]]}}, "structure_relaxed_by_dft": {"cubic_cell_side_angstrom": 11.517, "positions_angstrom": {"O": [[0.56, 1.186, 10.777], [1.141, 6.159, 3.917], [5.965, 1.388, 8.46], [9.11, 7.637, 0.08], [8.126, 3.584, 0.552], [4.52, 8.181, 7.106], [0.174, 9.187, 2.02], [2.919, 7.466, 2.5], [10.33, 4.765, 1.723], [2.162, 8.82, 8.721], [2.265, 2.271, 3.859], [0.962, 10.041, 6.798], [4.957, 10.743, 2.27], [8.261, 3.82, 3.107], [1.768, 11.334, 4.683], [10.65, 6.566, 6.159], [7.808, 1.629, 10.359], [6.663, 8.106, 1.23], [7.892, 5.918, 1.591], [7.184, 7.309, 5.146], [8.634, 5.643, 9.896], [6.415, 8.099, 10.147], [8.798, 8.359, 2.629], [5.342, 5.746, 6.343], [4.626, 9.392, 0.047], [0.55, 4.388, 6.652], [8.404, 2.146, 5.132], [10.038, 2.89, 10.469], [8.087, 11.207, 4.222], [3.503, 10.664, 7.28], [9.917, 7.895, 9.132], [1.301, 1.832, 6.325], [5.981, 10.351, 7.597], [7.392, 3.696, 8.729], [4.185, 0.486, 0.113], [6.265, 0.858, 5.89], [3.576, 6.964, 4.892], [0.961, 3.706, 10.885], [4.869, 9.966, 5.135], [2.617, 3.563, 8.047], [1.651, 8.637, 4.629], [7.488, 4.609, 5.491], [5.556, 2.916, 10.54], [11.111, 6.084, 10.609], [4.109, 6.488, 0.301], [1.948, 8.095, 0.166], [1.762, 11.393, 9.02], [7.145, 10.373, 11.437], [2.452, 10.38, 1.298], [11.206, 1.427, 4.223], [10.901, 10.013, 4.81], [7.577, 6.115, 7.566], [0.452, 10.12, 11.071], [1.668, 5.654, 0.829], [9.689, 4.528, 7.652], [9.219, 1.186, 1.011], [10.635, 11.173, 9.004], [8.197, 0.148, 7.661], [1.859, 5.702, 9.549], [10.051, 4.216, 5.002], [2.893, 6.138, 7.285], [0.269, 2.57, 8.559], [4.455, 5.258, 9.224], [6.323, 1.584, 3.42]], "Si": [[1.213, 1.403, 4.672], [0.045, 2.582, 10.166], [2.282, 7.26, 3.973], [7.286, 1.04, 4.562], [1.204, 9.423, 0.84], [10.568, 5.005, 6.344], [6.934, 6.051, 6.05], [8.773, 4.535, 1.75], [0.373, 11.276, 9.958], [1.197, 3.084, 7.338], [8.518, 3.701, 4.676], [0.941, 9.994, 5.14], [2.112, 10.195, 7.962], [4.117, 6.763, 6.374], [6.252, 9.045, 11.434], [0.979, 5.332, 10.906], [4.754, 9.759, 6.683], [3.06, 5.093, 8.551], [9.686, 6.853, 10.302], [2.761, 6.924, 0.988], [8.192, 7.53, 1.425], [8.329, 4.988, 8.423], [6.68, 2.455, 9.509], [6.657, 0.321, 7.379], [4.021, 10.645, 0.96], [8.896, 2.261, 11.425]], "Sr": [[6.599, 9.133, 3.687], [8.52, 9.925, 9.432], [6.092, 5.371, 11.05], [4.039, 7.807, 9.718], [4.196, 0.585, 4.117], [0.426, 7.414, 8.0], [3.62, 1.612, 9.739], [0.685, 4.036, 2.949], [10.63, 7.641, 3.921], [10.17, 0.402, 6.463], [6.454, 0.955, 1.075], [10.07, 11.069, 2.668]]}}, "run_times": ["melt and quench on the learned potential PET-MAD-S 1.6 (with VASP's single points, to correct its pressure), 6 runs (100 to 102 atoms): 6,147 to 9,124 s each on 4 vCPUs (AMD EPYC).", "r²SCAN+rVV10 relaxation in VASP, 6 runs (100 to 102 atoms): 250 to 1,283 s each on 16 vCPUs (AMD EPYC, Intel Xeon).", "r²SCAN response to a field in VASP, 4 runs (100 atoms): 846 to 1,772 s each on 16 vCPUs (AMD EPYC, Intel Xeon).", "r²SCAN response to a field in VASP (again, by damped steps, as the Born charges had missed their sum rule), 3 runs (100 atoms): 968 to 2,796 s each on 16 vCPUs (AMD EPYC, Intel Xeon).", "r²SCAN+rVV10 force constants in VASP, 4 runs (100 atoms): 420 to 760 s each on 16 vCPUs (AMD EPYC, Intel Xeon).", "r²SCAN+rVV10 elastic constants in VASP, 6 runs (100 to 102 atoms): 762 to 1,230 s each on 16 vCPUs (AMD EPYC, Intel Xeon).", "HSE06 levels in VASP, 4 runs (100 atoms): 158 to 318 s each on 16 vCPUs (AMD EPYC).", "r²SCAN optical spectrum in VASP, 4 runs (100 atoms): 540 to 738 s each on 16 vCPUs (AMD EPYC, Intel Xeon)."]}